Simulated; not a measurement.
{"formula": "RbNaCu2F8", "space_group": "I-4", "property": "refractive index and optical absorption", "method": {"name": "r²SCAN by independent particles, moved to HSE06's gap, without excitons, local fields, phonons or spin–orbit coupling", "program": "dft"}, "notes": ["The onsets share the error of HSE06's gap. In our one test on a compound with trivalent Cu, Ag or Au, the mixed-valent AgO, HSE06's gap was a few tenths of an eV narrower than the measured one, though it often overstates other metals' gaps between d levels.", "Coordinates of k are in the reciprocal axes of the conventional cell.", "The remaining notes are on the crystal's structure and ground state.", "In our tests on oxides and fluorides of Cu or Ag that is beyond divalent, the gap in r²SCAN was typically 45 to 65% narrower than HSE06's, which may itself be too wide."], "caution": "Some of these results are doubtful; see the notes after them.", "values": {"refractive_index_at_long_wavelengths": 1.63, "electronic_permittivity": 2.66, "refractive_index_at_589_nm": 1.67, "refractive_index_at_589_nm_by_polarisation": {"across c": 1.79, "along c": 1.41}, "birefringence_at_long_wavelengths": 0.329, "birefringence_at_589_nm": 0.374, "abbe_number": 19, "onset_of_direct_absorption_at_1_per_μm_eV": 3.73, "onset_above_band_gap_eV": 0.15, "onset_of_direct_absorption_at_10_per_μm_eV": 3.78, "direct_absorption_at_589_nm_per_μm": 0, "efficiency_of_an_ideal_solar_cell_0.5_μm_thick_by_direct_absorption_percent": 0.4}, "structure": {"cell": {"a": 5.8, "c": 9.651}, "sites": [["Rb", "2a", 0, 0, 0], ["Na", "2c", 0, 0.5, 0.25], ["Cu", "2b", 0, 0, 0.5], ["Cu", "2d", 0, 0.5, 0.75], ["F", "8g", 0.0055, 0.3001, 0.4873], ["F", "8g", 0.1674, 0.2465, 0.7544]], "relaxed_in": "r²SCAN", "starting_structure": "a calculated one from the Alexandria database"}, "ground_state": {"method": "r²SCAN", "program": "dft", "energy_above_hull_meV_per_atom": 79, "magnetic_order": "none"}, "notes_on_the_results": {"notes": ["The shift to HSE06's gap, of 2.11 eV, is probably set by d or f levels. It would then be false for the other transitions, and this spectrum far from the real one.", "Every transition is moved up by 2.11 eV, which makes the least direct gap 3.73 eV, as in HSE06. The band gap in HSE06 is 3.58 eV, and without phonons nothing is absorbed between the two.", "The transition across r²SCAN's least direct gap, at the zone-boundary point k = (0.5, 0.5, 0.5), is weak: its Kane energy 2|p|²/m is 0.02 eV, as a mean over polarisations (0.00 across c and 0.05 along c). The first transition at that point whose mean Kane energy is 1 eV or more lies 3.05 eV higher. But absorption is strong just above that gap, so the transition across the least direct gap doesn't describe the edge.", "The polarisations' onsets lie close together: their spread, from where one reaches 1 per μm to where all do, is 0.01 eV.", "Up to 11 eV, the mean ε₂, smoothed by 0.1 eV, has peaks of 0.65 at 3.9 eV, 3.6 at 5.2 eV and 7.4 at 6.9 eV.", "The shift exceeds the gap that it corrects, so the strength of the absorption near the edge is uncertain.", "If this gap lies between the filled and the empty d levels of Cu, HSE06 may overstate it, since in pyrite it sets such levels over 1 eV farther apart than GW does (Zhang and Jiang, 2021, Front. Chem. 9, 747972). The onsets would then be too high, and the index too low.", "In hindsight, the test on AgO probably shows no error of HSE06's."], "on_the_method": {"known_error": "In our test on pyrite, in which so large a shift was set by d levels, this method put the edge of absorption over 1 eV too high."}}, "run_times": {"this_property": ["HSE06 single point with band energies (12 atoms, 4×4×4 k-mesh, bands at 2 k-points): 25 s on 16 vCPUs (Intel Xeon).", "r²SCAN single point with independent-particle optics (12 atoms, 5×5×5 k-mesh, 92 bands, k·p interpolation between the k-points): 65 s on 4 vCPUs (Intel Xeon).", "r²SCAN single point with independent-particle optics (12 atoms, 5×5×5 k-mesh, 1 k-point for the optics, 18 empty bands): 25 s on 4 vCPUs (Intel Xeon).", "Together these used 13 vCPU-minutes."]}}